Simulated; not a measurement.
{"formula": "CuCdGaS3", "space_group": "Cm", "property": "point defect", "of": {"defect": "Tm on Cd's site"}, "method": {"name": "r²SCAN supercell at one k-point, searched from several starting structures in PBEsol, corrected for its size, and set against HSE06's band edges, with the 4f electrons of Tm held in the core, as many as Tm³⁺ has", "program": "VASP 6.6.1, with our DFT code for the band edges and the permittivity, and pydefect 0.10.1 for the correction", "known_error": "This sort of defect wasn't checked systematically, but donors' levels deeper than 0.1 eV were 0.4 eV from measured ones on average, and anion vacancies' 0.6 eV; any level at which the 4f shell of Tm gains or loses an electron is missing, and so is any charge that needs one; formation energies were 0.5 eV off for Schottky and Frenkel pairs, nearly all in halides, and a like calculation of neutral oxygen vacancies was 0.8 eV off."}, "notes": ["Charges from +1 to −1 were calculated, in a supercell of 48 atoms whose images lie 9.5 Å apart. There, at one mean-value k-point, away from Γ, VASP relaxed eleven defect structures with PBEsol, and then, with r²SCAN, the best at each charge that the defect held. A relaxation stops, often at its first step in the second functional, once it is predicted to gain under 4 meV more in the first or 8 meV in the second, and that gain is counted. One that runs out of steps may have up to 50 meV left. The size correction (after Kumagai and Oba) uses a static permittivity of 9.8 to 11.1 by axis.", "Only the nearest neighbours are listed, so longer bonds may be left out.", "The remaining notes are on the crystal's structure and ground state.", "r²SCAN puts Cu's and Ag's filled d levels too high, so such a compound's gap is typically 0.6 to 1.1 eV too narrow, and can close."], "caution": "Some of these results are doubtful; see the notes after them.", "values": {"host_band_gap_eV": 1.42, "stable_charges": [1, 0], "transition_levels": [{"charges": "+1/0", "above_valence_band_eV": 1.39, "below_conduction_band_eV": 0.02, "kind": "shallow donor"}], "formation_energy_with_fermi_level_at_valence_band_top_eV": {"+1": 0.56, "0": 1.95, "-1": 3.93}, "formation_energy_with_fermi_level_in_mid_gap_eV": 1.26, "growth_for_these_energies": {"favours_the_defect": "most", "chemical_potentials_from_elements_at_0_K_eV": {"Tm": -4.2, "Cd": -0.36}, "in_equilibrium_with": ["the phases into which the crystal would decompose, in its place", "solid CdS from the Materials Project", "solid CuGaS₂ from the Materials Project", "solid Cu₃Ga from the Materials Project", "solid GaS from the Materials Project", "solid Tm₂CdS₄ from the Materials Project"]}}, "structure": {"cell": {"a": 12.859, "b": 3.847, "c": 5.548, "beta": 115.39}, "sites": [["Cu", "2a", 0, 0, 0], ["Cd", "2a", 0.3315, 0, 0.3166], ["Ga", "2a", 0.6579, 0, 0.6318], ["S", "2a", 0.1497, 0, 0.87], ["S", "2a", 0.5075, 0, 0.2279], ["S", "2a", 0.8307, 0, 0.6121]], "relaxed_in": "r²SCAN", "starting_structure": "a calculated one, made by putting other elements into a structure from the Materials Project or the Crystallography Open Database and relaxing it with the learned potential PET-OMat"}, "ground_state": {"method": "r²SCAN", "program": "our DFT code", "energy_above_hull_meV_per_atom": 28, "magnetic_order": "none"}, "notes_on_the_results": {"notes": ["Aligned by the mean electrostatic potential, HSE06's valence-band top lies 0.68 eV below r²SCAN's, and its conduction-band bottom 0.17 eV above r²SCAN's, whose gap is 0.57 eV with the supercell's settings. Unless it is said below, a deep level stays put while those edges move, so its depth changes by that edge's shift.", "The level (+1/0) is shallow: no deeper state of its electron was found by a search that began in PBEsol, and a hydrogen-like model with a calculated band mass of 0.16 free-electron masses binds it by roughly 0.021 eV. No negative state was found to be stable in the gap (though the crossing (+1/−1) lies only 0.27 eV inside the conduction band).", "At a charge of +1, it has 4 S at 2.57 to 2.63 Å, where Cd had 4 S at 2.51 to 2.58 Å.", "At a charge of −1 it or the atoms near it can rearrange, but the best such structure that was found misses being stable by 0.57 eV where it comes nearest: it has 4 S at 2.52 to 2.72 Å and 1 Ga at 2.95 Å, where Cd had 4 S at 2.51 to 2.58 Å, and lies 0.4 Å off the site, and one Ga atom has moved 0.8 Å towards the defect's site.", "These energies put the crystal 28 meV per atom above its competing phases of other formulas, which is within the functional's error, so it is taken as level with them, which narrows the chemical potentials' range or fixes them.", "At a charge of −1 at least one starting structure didn't settle, or rearranged the whole cell, and is left out. The 4f electrons of Tm are held in the core, so any band edge, level or trapping that they would bring is left out."]}, "run_times": {"this_property": ["Our DFT code, r²SCAN single point (6 atoms, 64 k-points): 9 s on 4 vCPUs (AMD EPYC).", "Our DFT code, HSE06 single point with band energies (6 atoms, 135 k-points, bands at 1 k-point): 70 s on 16 vCPUs (AMD EPYC).", "Our DFT code, r²SCAN single point with band energies (6 atoms, 144 k-points, bands at 4 k-points): 10 s on 4 vCPUs (AMD EPYC).", "Our DFT code, r²SCAN DFPT Γ-point phonons, permittivity and Born charges with their ground state (6 atoms, 320 k-points, further k-points of its own for the field's response): 63 s on 16 vCPUs (AMD EPYC).", "pydefect, finite-size charge corrections, 15 runs: 2 to 3 s each on 4 vCPUs, summing to 37 s.", "Its runs, timed or not, include those on the perfect crystal, and any on an element, but not those behind its hull of competing phases."]}}